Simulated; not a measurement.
{"formula": "NiRuGe4", "space_group": "I4/mcm", "property": "Mössbauer parameters", "of": {"nucleus": "99Ru"}, "method": {"name": "r²SCAN", "program": "dft", "known_error": "In our tests its isomer shifts missed 11 measured ones by 0.06 mm/s on average, of a range of 1.9."}, "notes": ["The parameters are for atoms at rest. Velocities are for the γ ray of 89.4 keV. The coupling is eQVzz, for the excited level's tabulated quadrupole moment Q of +231 mb (Stone, IAEA, INDC(NDS)-0833, 2021).", "The isomer shift is against Ru metal, from the density at the nucleus by a straight line that is fitted to the measured shifts of 11 sites. Four of those are complex ions, which we calculated in salts of our own choice. We haven't compared this nucleus's calculated couplings with measured ones."], "caution": "Some of these results are doubtful; see the notes after them.", "structure": {"cell": {"a": 5.862, "c": 10.49}, "sites": [["Ni", "4c", 0, 0, 0], ["Ru", "4a", 0, 0, 0.25], ["Ge", "16l", 0.1528, 0.6528, 0.1268]], "relaxed_in": "r²SCAN", "starting_structure": "a calculated one from the Alexandria database"}, "values": {"sites": {"Ru": {"isomer_shift_mm_per_s": -0.4, "quadrupole_coupling_mm_per_s": 0.08, "Vzz_1e21_V_per_m2": 0.99, "asymmetry": 0, "Vzz_axis": "along c (towards a neighbouring Ni)"}}}, "ground_state": {"method": "r²SCAN", "program": "dft", "energy_above_hull_meV_per_atom": 136, "magnetic_order": "none"}, "notes_on_the_results": {"notes": ["At Ru, a coarser mesh of k-points changes the quadrupole coupling by 0.01 mm/s.", "By Löwdin's projections, Ru's d orbitals hold 7.51 electrons, and dxy + dx²−y² − (dxz + dyz)/2 − dz² is +0.09, with z along the axis of Vzz. These counts move charge from anions to cations, so they compare only between sites with like neighbours, and to about 0.03 electron. A positive imbalance makes Vzz more positive, but uneven p orbitals, which aren't counted, often outweigh it."]}, "run_times": {"this_property": ["r²SCAN single point with electric field gradients (12 atoms, 1,024 k-points): 19 s on 16 vCPUs (Intel Xeon).", "r²SCAN single point with electric field gradients (12 atoms, 600 k-points): 37 s on 4 vCPUs (Intel Xeon).", "r²SCAN single point (12 atoms, 600 k-points): 52 s on 4 vCPUs (Intel Xeon).", "Together these used 11 vCPU-minutes."]}}